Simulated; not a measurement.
{"formula": "Ca3Pd12Bi", "space_group": "P4/mmm", "property": "plasma frequency and Fermi velocity", "method": {"name": "r²SCAN", "program": "The DFT code and BoltzTraP2 26.3.1", "known_error": "In our tests on 28 metals, its plasma frequencies missed the measured ones by 13% in the median and were mostly too high, most of all in the magnets Fe and FeSn, at 1.7 and 2.6 times the measured."}, "notes": ["BoltzTraP2 interpolated the bands from 1248 irreducible k-points. The sums over the Fermi surface are at 300 K, without spin–orbit coupling. The plasma frequency is Drude's, unscreened. All electrons are taken to have one mean free path λ, which isn't calculated. Correlations that make electrons heavier are left out."], "structure": {"cell": {"a": 4.097, "c": 16.319}, "sites": [["Ca", "1a", 0, 0, 0], ["Ca", "2g", 0, 0, 0.249], ["Pd", "1c", 0.5, 0.5, 0], ["Pd", "1d", 0.5, 0.5, 0.5], ["Pd", "2h", 0.5, 0.5, 0.2518], ["Pd", "4i", 0, 0.5, 0.1254], ["Pd", "4i", 0, 0.5, 0.3776], ["Bi", "1b", 0, 0, 0.5]], "relaxed_in": "r²SCAN", "starting_structure": "a calculated one from the Alexandria database"}, "values": {"plasma_frequency_eV": 3.12, "rms_fermi_velocity_1e5_m_per_s": 3.2, "resistivity_times_mean_free_path_1e-16_ohm_m2": 19.9, "lowest_plasma_frequency_eV": 2.8, "highest_plasma_frequency_eV": 3.26, "resistivity_times_mean_free_path_along_best_axis_1e-16_ohm_m2": 18.9, "resistivity_times_mean_free_path_along_worst_axis_1e-16_ohm_m2": 22.1}, "ground_state": {"method": "r²SCAN", "program": "dft", "energy_above_hull_meV_per_atom": 38, "magnetic_order": "none"}, "notes_on_the_results": {"notes": ["The plasma frequency is 3.26 eV in the ab plane and 2.80 along c, with a root mean square of 3.12. On their own k-mesh, these sums have 0.62 states per eV and atom at the Fermi level.", "The resistivity times λ is 18.9 × 10⁻¹⁶ Ω m² in the ab plane and 22.1 along c, with a harmonic mean of 19.9."]}, "run_times": {"this_property": ["r²SCAN single point with band energies, 10 runs (16 atoms, 196 k-points): from 12 s (bands at 40 k-points) to 89 s (bands at 320 k-points) on 16 vCPUs, summing to 6.5 min.", "BoltzTraP2, band interpolation and Boltzmann transport, 5 runs (16 atoms, 11 bands): from 5 s (40 irreducible k-points) to 17 s (1,248 irreducible k-points) on 4 vCPUs (AMD EPYC), summing to 44 s.", "Together these used 1.8 vCPU-hours."]}}